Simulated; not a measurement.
{"material": "amorphous Si₄₁C₃₁H₁₅N₁₃ at 2.603 g/cm³", "family": "covalent amorphous films", "design": {"base": "Si", "second": "H", "second_percent": 15, "third": "C", "third_percent": 31, "fourth": "N", "fourth_percent": 13, "packing": 101}, "nominal_atomic_percent": {"C": 31.0, "H": 15.0, "N": 13.0, "Si": 41.0}, "method": "One cell of this glass, which learned potentials quenched from the melt and DFT then relaxed. One cell's values scatter about the glass's. Springs hindered gas molecules from forming while it was hot, and where there is Si they also hinder any O from bonding to C or H. The density is an input. So fast a quench leaves far more dangling bonds than a real film has, and the composition may really crystallise or unmix. VASP then calculated the cells in r²SCAN+rVV10 at one k-point, without spin. A cell counts as relaxed if no force is over 0.15 eV/Å. A learned potential proposes how the ions follow a strain or a field, and directions in which it slides are pinned. That can leave one cell's modulus a fifth too high. The moduli are Voigt's averages, an upper bound. Neighbours are counted within 0.4 Å of the sum of their covalent radii but not across four-membered rings, and their means are over the atoms other than hydrogen. The mean bond length averages each kind of bond's median, and leaves out bonds to hydrogen. The formation energy is from the elements' crystals and molecules, whose runs had their own cutoff and k-meshes, with no correction. The electrons' responses are plain r²SCAN's. The spectrum is of independent electrons on a finer mesh, with the empty bands raised by HSE06's shift. The index is at 633 nm, from ε∞ in a finite field, with that spectrum's dispersion. A defect's absorption can pull a cell's index below √ε∞.", "check_against_measurements": {"summary": "Against measurements on deposited films, at their measured densities, this method's mean error, and its root-mean-square error in a change, were: Young's modulus 15% high and 31% (9 cases, and 4 with no value); index 31% high and 76% (10 cases, and 7 with no value); dielectric constant κ 4% low and 23% (13 cases, and 1 with no value). Over amorphous materials of all sorts, they were 1% high and 2% for 50 bond lengths, and 1% high and 13% for 53 coordination numbers. The index did no better than predicting no change. No formation energy or thermal conductivity was compared.", "properties": {"Young's modulus": {"bar": "missed, with an error in a change of 31%, against a bar of 22% and 143% for predicting no change", "least_change_taken_as_resolved": "37%"}, "dielectric constant κ": {"bar": "missed, with an error in a change of 23%, against a bar of 15% and 40% for predicting no change", "least_change_taken_as_resolved": "27%"}, "mean bond length": {"bar": "missed, with an error in a change of 2.7% among films, against a bar of 2% and 22% for predicting no change", "least_change_taken_as_resolved": "4%"}, "mean coordination number": {"bar": "missed, with an error in a change of 13% (15% among films), against a bar of 10% and 69% for predicting no change", "least_change_taken_as_resolved": "17%"}}, "failed": {"refractive index": "an error in a change of 76%, against a bar of 3.5% and 18% for predicting no change"}}, "atoms_in_the_cell": {"C": 35, "H": 18, "N": 14, "Si": 46}, "density_g_per_cm3": 2.603, "youngs_modulus_gpa": 240.613, "mean_coordination": 3.853, "mean_bond_length_angstrom": 1.879, "formation_energy_ev_per_atom": -0.184, "pressure_gpa": -5.84, "bulk_modulus_gpa": 125.224, "shear_modulus_gpa": 101.976, "failures": [], "structure_from_the_learned_potential": {"cubic_cell_side_angstrom": 10.712, "positions_angstrom": {"C": [[7.218, 1.879, 1.498], [4.316, 6.757, 2.359], [6.192, 8.48, 5.38], [7.663, 6.198, 10.084], [5.511, 2.791, 7.144], [0.43, 1.256, 5.325], [1.947, 9.682, 6.93], [10.079, 1.029, 4.15], [5.46, 10.106, 2.476], [9.974, 3.745, 2.863], [10.199, 6.599, 1.138], [4.84, 10.413, 7.511], [6.65, 4.564, 1.872], [4.329, 5.275, 10.351], [9.817, 6.175, 4.342], [3.074, 7.464, 8.538], [7.746, 0.26, 6.416], [2.795, 4.658, 7.557], [1.817, 4.265, 4.673], [10.523, 1.212, 1.005], [1.064, 6.896, 6.378], [7.018, 7.579, 2.188], [3.608, 6.887, 5.492], [6.955, 8.797, 8.38], [1.731, 10.264, 9.941], [0.647, 2.423, 8.725], [6.228, 3.438, 9.861], [1.987, 7.411, 0.458], [10.492, 4.026, 6.458], [9.452, 3.804, 0.225], [3.651, 2.183, 9.008], [10.664, 5.548, 8.977], [4.633, 9.088, 10.665], [8.641, 6.663, 7.024], [5.756, 5.922, 7.633]], "H": [[4.402, 10.078, 0.369], [7.724, 10.06, 0.886], [7.918, 9.164, 8.774], [2.15, 6.9, 8.74], [2.289, 0.061, 1.691], [9.165, 2.024, 7.161], [9.611, 6.23, 3.276], [2.301, 4.51, 3.723], [5.849, 2.569, 6.131], [5.395, 2.655, 3.529], [5.366, 10.052, 3.563], [8.7, 8.555, 0.225], [9.581, 0.643, 1.081], [7.375, 1.8, 4.183], [3.445, 8.955, 3.704], [3.689, 10.388, 5.026], [2.023, 2.147, 0.335], [4.667, 0.057, 2.124]], "N": [[6.093, 0.644, 9.596], [8.166, 4.099, 8.187], [10.564, 9.113, 4.872], [0.063, 8.11, 8.922], [1.518, 7.291, 3.435], [3.005, 1.851, 6.131], [8.164, 10.064, 3.471], [0.157, 9.359, 2.039], [6.497, 5.92, 4.596], [10.282, 10.484, 7.623], [8.651, 1.344, 9.443], [1.865, 4.609, 1.34], [4.181, 2.871, 1.265], [1.797, 2.153, 3.004]], "Si": [[6.435, 4.083, 8.071], [8.324, 3.518, 1.779], [10.392, 6.888, 7.66], [0.782, 9.627, 8.508], [8.173, 6.524, 5.178], [10.026, 2.207, 10.151], [10.038, 9.97, 3.471], [2.573, 7.929, 6.795], [8.242, 0.746, 4.755], [10.636, 4.507, 4.578], [6.283, 5.063, 0.06], [3.638, 3.013, 7.295], [6.124, 6.055, 2.876], [10.648, 2.262, 6.892], [7.132, 1.806, 10.268], [5.328, 8.372, 1.639], [2.519, 3.018, 1.689], [8.788, 0.61, 7.822], [5.591, 9.726, 9.186], [0.448, 10.244, 6.061], [1.934, 2.347, 4.809], [7.215, 6.956, 8.319], [0.009, 2.054, 2.71], [5.478, 6.789, 5.774], [7.176, 0.056, 2.052], [8.774, 4.713, 6.695], [0.419, 6.912, 10.185], [0.953, 4.274, 8.092], [0.381, 7.433, 4.767], [2.076, 1.442, 9.5], [6.48, 9.683, 6.702], [3.388, 0.055, 6.415], [4.424, 3.362, 10.274], [0.804, 7.725, 1.916], [8.952, 4.904, 9.543], [5.733, 2.932, 2.119], [7.395, 8.392, 3.961], [4.075, 5.879, 8.555], [3.249, 7.497, 3.744], [10.702, 4.753, 1.388], [2.352, 5.523, 5.955], [5.175, 1.318, 8.292], [2.954, 8.594, 10.073], [1.02, 10.507, 0.988], [8.37, 7.252, 0.821], [3.135, 5.962, 0.966]]}}, "structure_relaxed_by_dft": {"cubic_cell_side_angstrom": 10.712, "positions_angstrom": {"C": [[7.222, 1.884, 1.497], [4.324, 6.765, 2.363], [6.122, 8.527, 5.366], [7.673, 6.205, 10.076], [5.51, 2.786, 7.139], [0.451, 1.251, 5.312], [1.946, 9.678, 6.937], [10.077, 1.033, 4.167], [5.446, 10.106, 2.499], [9.98, 3.746, 2.87], [10.197, 6.597, 1.136], [4.822, 10.415, 7.542], [6.658, 4.571, 1.867], [4.342, 5.282, 10.361], [9.83, 6.167, 4.346], [3.089, 7.475, 8.542], [7.73, 0.263, 6.422], [2.804, 4.675, 7.579], [1.818, 4.256, 4.674], [10.524, 1.21, 1.006], [1.058, 6.89, 6.386], [7.028, 7.603, 2.169], [3.601, 6.878, 5.496], [6.94, 8.787, 8.376], [1.73, 10.257, 9.946], [0.652, 2.428, 8.732], [6.24, 3.436, 9.856], [1.988, 7.408, 0.457], [10.534, 4.02, 6.477], [9.465, 3.808, 0.228], [3.651, 2.197, 9.026], [10.667, 5.544, 8.975], [4.633, 9.103, 10.688], [8.635, 6.633, 6.996], [5.752, 5.913, 7.626]], "H": [[4.392, 10.095, 0.387], [7.705, 10.046, 0.891], [7.905, 9.134, 8.79], [2.168, 6.904, 8.732], [2.292, 0.006, 1.714], [9.158, 2.035, 7.101], [9.597, 6.228, 3.281], [2.31, 4.526, 3.732], [5.844, 2.565, 6.122], [5.381, 2.651, 3.529], [5.384, 10.031, 3.594], [8.73, 8.576, 0.216], [9.577, 0.646, 1.074], [7.357, 1.801, 4.147], [3.434, 8.97, 3.702], [3.691, 10.399, 5.04], [2.012, 2.097, 0.365], [4.628, 0.053, 2.185]], "N": [[6.097, 0.651, 9.604], [8.18, 4.088, 8.194], [10.574, 9.105, 4.86], [0.062, 8.104, 8.917], [1.524, 7.281, 3.433], [2.983, 1.854, 6.155], [8.152, 10.082, 3.478], [0.138, 9.351, 2.042], [6.516, 5.956, 4.59], [10.281, 10.49, 7.607], [8.662, 1.35, 9.436], [1.865, 4.584, 1.314], [4.184, 2.865, 1.255], [1.799, 2.148, 2.999]], "Si": [[6.45, 4.082, 8.048], [8.333, 3.521, 1.773], [10.362, 6.875, 7.644], [0.768, 9.623, 8.501], [8.21, 6.629, 5.144], [10.036, 2.21, 10.147], [10.015, 9.961, 3.479], [2.567, 7.922, 6.795], [8.227, 0.77, 4.764], [10.614, 4.487, 4.604], [6.304, 5.066, 0.051], [3.639, 3.028, 7.305], [6.143, 6.071, 2.876], [10.662, 2.254, 6.896], [7.146, 1.812, 10.262], [5.343, 8.375, 1.642], [2.53, 3.002, 1.688], [8.789, 0.633, 7.807], [5.595, 9.729, 9.2], [0.456, 10.239, 6.048], [1.939, 2.345, 4.81], [7.214, 6.945, 8.29], [0.009, 2.047, 2.714], [5.485, 6.821, 5.762], [7.153, 0.058, 2.055], [8.731, 4.596, 6.616], [0.417, 6.906, 10.173], [0.961, 4.277, 8.082], [0.39, 7.421, 4.768], [2.078, 1.437, 9.495], [6.46, 9.68, 6.699], [3.383, 0.059, 6.437], [4.44, 3.376, 10.268], [0.801, 7.709, 1.92], [8.954, 4.901, 9.534], [5.738, 2.938, 2.116], [7.388, 8.407, 3.987], [4.093, 5.888, 8.557], [3.253, 7.504, 3.751], [10.706, 4.751, 1.386], [2.338, 5.518, 5.964], [5.178, 1.323, 8.305], [2.957, 8.601, 10.073], [1.012, 10.495, 0.998], [8.368, 7.268, 0.809], [3.149, 5.97, 0.975]]}}, "run_times": ["melt and quenches on learned NEPs in LAMMPS, and an anneal on PET-MAD-S 1.6, 6 runs (109 to 114 atoms): 4,780 to 7,655 s each on 4 vCPUs (AMD EPYC).", "r²SCAN+rVV10 relaxation in VASP, 6 runs (109 to 114 atoms): 275 to 809 s each on 16 vCPUs (AMD EPYC, Intel Xeon).", "r²SCAN response to a field in VASP, 4 runs (109 to 114 atoms): 779 to 1,224 s each on 16 vCPUs (AMD EPYC, Intel Xeon).", "r²SCAN+rVV10 force constants in VASP, 3 runs (109 to 113 atoms): 665 to 748 s each on 16 vCPUs (AMD EPYC).", "r²SCAN+rVV10 elastic constants in VASP, 6 runs (109 to 114 atoms): 493 to 805 s each on 16 vCPUs (AMD EPYC, Intel Xeon).", "HSE06 levels in VASP, 4 runs (109 to 114 atoms): 111 to 157 s each on 16 vCPUs (AMD EPYC, Intel Xeon).", "r²SCAN optical spectrum in VASP, 4 runs (109 to 114 atoms): 345 to 436 s each on 16 vCPUs (AMD EPYC).", "r²SCAN+rVV10 force constants in VASP, with no result: 414 s on 16 vCPUs (AMD EPYC)."]}